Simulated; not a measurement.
{"material": "amorphous SiO₂/largely crystalline HfO₂ with an oxide layer of Hg, at 10.9×10¹⁴ cations/cm²", "family": "thinner and thicker dipole layers between amorphous silica and largely crystalline hafnia", "design": {"dopant": "Hg", "codopant": null, "share": 50, "cations": 12}, "added_cations_1e14_per_cm2": {"Hg": 10.88}, "method": "Learned potentials made this structure. NEP89 quenched the two films, and PET-MAD relaxed them, and then, with every mass set to 25 u, melted the middle of the stack at 5000 K, held it at 3200 K for 4.5 ps, cooled it to 1400 K in 9 ps and then to 100 K, and relaxed it. r²SCAN at 500 eV (PAW, Γ point, dipole correction) then relaxed it for up to 12 steps, towards 0.12 eV/Å. Atoms tagged 0 stayed where the potentials put them, and those tagged 2 moved as one body. The undoped stacks' and crystalline oxides' values were calculated beforehand in the DFT code, with the same PAW files. A threshold shift is the vacuum step of a blank, which is the same stack with a layer of HfO₂, less this stack's. The blank's layer has as many cations as this one. What HSE06 adds to the blank is taken from a blank with eight. No cell was tested for whether bonds still join the silica to the hafnia.", "check_against_measurements": "At this dose the method failed its check. With La, Al and Y, mean shifts from the blank were 0.37 V off, where predicting no shift gives 0.29, though the three came out in the measured order. From the stack with no layer, which wasn't the check's zero, they were 0.20 V off. The measured values were interpolated or scaled from other doses, and the other elements and quantities are unchecked at this one. No measured shift was compared for Hg.", "limits": "There is no silicon channel, gate metal or fixed charge, and the layer was put at the interface by hand. The potentials have no explicit long-range electrostatics. PET-MAD's energies favour large dipoles more than r²SCAN's do, so it probably exaggerates differences between layers. The slab's free faces can set its gap. The melt's height is fixed by an assumed volume for each oxide, which the added thickness mostly repeats.", "note": "This is one small glass. Its step scatters from glass to glass by 0.6 to 1.2 V, depending on the layer, so only the mean of many is a prediction. A state's shares are as the DFT code divides it among the atoms, and another division would give other shares.", "zero_of_the_shifts": "The blank only adds HfO₂ to HfO₂, which should shift nothing, yet its vacuum step lies 0.41 ± 0.05 V from that of the stack with no layer, for an unknown cause. So the zero of these shifts is unsure by about that much, and those from the blank were mostly more negative than the measured ones.", "r2SCAN": {"vacuum_step_hafnia_less_silica_eV": -0.647, "slab_gap_eV": 1.727, "highest_filled_state_shares": {"O": 0.85, "Si": 0.0, "Hf": 0.03, "Hg": 0.11}, "lowest_empty_state_shares": {"O": 0.51, "Si": 0.01, "Hf": 0.03, "Hg": 0.45}, "threshold_shift_V": -0.823, "largest_force_left_eV_per_angstrom": 0.084, "dopants": {"Hg": {"effective_coordination_number": 2.47, "oxygen_bond_angstrom": 2.104, "share_of_its_oxygens_on_Si": 0.17, "share_of_its_oxygens_on_Hf": 0.74}}, "Si_O_Si_bridges": 45, "oxygens_on_one_Si": 6, "O_O_bonds": 0}, "structure_from_the_learned_potentials": {"cell_angstrom": [10.5, 10.5, 30.0], "elements": "O O O O O Si Si O Si Si Si O Si Si O O O Si O Si Si O O Si Si Si O O O O O Si O O O O O O O O Si O O O Si O O O O O O O O Si O O O Si Si O Si Si Si O Si O Si O O O O O Hf O O O Hf O Hf O O O O O O O Hf O O O Hf Hf O O O O Hf O O O O O O Hf Hf O Hf O Hf O O Hf O O Hf Hf O O Hf O Hf O Hf O Hf O Hf O O Hf O Hf O O Hf O O O O O O O Hf Hf Hg Hg O O Hg O O O Hg O O O O Hg Hg Hg O O Hg Hg Hg Hg Hg O", "tags": "101011000000111100101101001100010011001110100001010111001011010010110110211222221212112212212221212111111112222111222112211211122212121221211211111111111111111111111111", "positions_angstrom": [[10.04, 7.642, 10.825], [6.463, 9.793, 5.147], [8.41, 6.197, 12.187], [7.145, 3.904, 5.528], [7.117, 3.949, 11.57], [9.396, 0.777, 8.932], [5.062, 9.721, 5.985], [4.737, 3.018, 6.071], [2.286, 0.317, 6.065], [1.471, 7.931, 7.334], [6.609, 5.971, 8.42], [3.157, 4.156, 7.801], [3.499, 6.049, 11.251], [9.61, 7.326, 12.383], [1.24, 8.105, 8.904], [4.616, 4.896, 11.525], [5.326, 6.929, 8.046], [5.747, 4.28, 6.263], [4.29, 7.356, 10.709], [3.699, 2.698, 7.261], [0.476, 8.751, 10.15], [4.969, 2.365, 11.125], [3.79, 0.089, 5.429], [5.55, 3.663, 11.919], [8.681, 3.822, 6.096], [6.807, 9.943, 8.415], [10.108, 10.074, 9.748], [4.284, 9.645, 11.804], [4.597, 8.189, 5.876], [6.177, 4.528, 7.814], [0.676, 4.201, 8.44], [3.836, 2.041, 9.983], [8.748, 3.639, 7.716], [8.982, 10.395, 5.208], [0.272, 6.478, 13.117], [6.892, 5.986, 9.994], [1.889, 9.407, 6.777], [8.011, 6.479, 7.7], [9.797, 2.186, 9.637], [7.758, 0.645, 8.972], [2.18, 4.339, 9.092], [4.516, 2.015, 8.48], [5.639, 3.442, 13.571], [9.978, 0.842, 7.424], [9.97, 1.032, 5.808], [5.452, 10.163, 7.524], [8.366, 7.775, 5.385], [2.605, 3.105, 10.058], [2.732, 6.909, 7.082], [2.789, 6.192, 12.709], [0.962, 0.732, 5.201], [9.347, 8.707, 13.119], [1.648, 9.144, 11.201], [1.64, 6.226, 13.918], [9.45, 2.54, 5.449], [2.49, 1.681, 6.938], [6.258, 8.136, 12.341], [7.912, 9.303, 5.726], [5.332, 8.57, 11.082], [6.192, 9.171, 9.79], [9.066, 6.73, 6.44], [7.942, 5.242, 10.987], [4.341, 6.862, 6.736], [4.889, 5.607, 5.831], [2.79, 10.222, 11.572], [9.337, 5.275, 5.758], [9.731, 3.68, 8.994], [3.035, 0.679, 10.294], [0.046, 7.358, 6.77], [2.472, 5.629, 10.039], [9.196, 4.673, 10.144], [7.828, 9.237, 7.36], [9.618, 9.418, 23.313], [1.343, 4.586, 20.299], [0.198, 0.458, 19.455], [0.231, 0.668, 23.033], [6.95, 7.667, 24.404], [5.798, 2.417, 24.843], [4.359, 2.416, 23.323], [2.99, 9.409, 24.785], [9.42, 9.372, 21.201], [0.546, 5.918, 24.849], [8.833, 1.809, 18.643], [5.799, 5.921, 24.843], [1.976, 8.804, 17.694], [9.54, 7.738, 18.887], [6.951, 4.168, 24.409], [2.989, 5.912, 24.797], [8.744, 1.067, 13.78], [0.232, 4.166, 23.036], [9.616, 2.418, 23.316], [3.375, 7.684, 20.619], [2.953, 0.666, 22.838], [5.479, 4.166, 23.027], [2.99, 2.408, 24.802], [6.801, 6.004, 20.412], [9.617, 5.918, 23.312], [4.113, 7.392, 18.744], [0.547, 2.415, 24.853], [4.994, 0.55, 18.669], [5.374, 2.72, 16.631], [1.457, 6.081, 17.677], [7.047, 5.703, 17.286], [5.445, 0.599, 20.557], [0.318, 6.166, 19.598], [4.391, 2.316, 21.254], [0.199, 9.479, 18.05], [5.48, 7.664, 23.018], [4.362, 5.914, 23.322], [2.956, 7.654, 22.837], [8.238, 2.421, 24.781], [8.114, 7.79, 20.56], [6.94, 7.816, 18.819], [3.975, 5.889, 21.216], [1.699, 7.663, 24.422], [1.697, 4.163, 24.429], [8.206, 4.168, 22.824], [6.83, 8.487, 15.979], [5.669, 6.017, 18.625], [8.206, 0.672, 22.824], [6.947, 0.668, 24.406], [4.142, 8.8, 15.77], [0.286, 2.914, 19.361], [8.238, 9.418, 24.774], [3.278, 3.925, 20.617], [1.312, 3.14, 17.444], [8.695, 0.717, 20.563], [2.954, 4.155, 22.845], [0.548, 9.415, 24.85], [4.363, 9.414, 23.315], [9.791, 2.364, 21.151], [1.699, 0.664, 24.424], [1.519, 7.686, 20.205], [0.234, 7.668, 23.028], [8.19, 7.418, 17.175], [5.799, 9.418, 24.836], [8.238, 5.921, 24.776], [9.473, 6.251, 21.091], [8.208, 7.665, 22.821], [9.225, 3.512, 15.688], [2.185, 2.33, 19.852], [5.477, 0.668, 23.021], [0.231, 4.872, 16.517], [2.89, 7.257, 16.879], [0.111, 0.603, 13.113], [7.693, 3.173, 14.311], [9.917, 4.584, 18.525], [4.169, 9.502, 21.161], [10.153, 1.724, 16.014], [7.053, 9.865, 20.519], [4.55, 4.35, 19.148], [0.867, 0.205, 16.45], [8.117, 9.681, 14.695], [2.197, 0.428, 12.94], [1.473, 4.905, 14.859], [7.0, 1.944, 20.632], [4.405, 5.88, 16.675], [7.064, 4.006, 20.729], [5.016, 4.691, 15.185], [3.388, 2.832, 17.325], [2.082, 7.38, 14.972], [9.112, 9.313, 16.923], [5.209, 8.318, 14.081], [7.061, 2.412, 17.761], [1.823, 0.392, 20.95], [5.804, 9.716, 17.372], [2.438, 9.969, 15.209], [9.569, 6.395, 16.196]]}, "structure_after_r2SCAN": {"cell_angstrom": [10.5, 10.5, 30.0], "elements": "O O O O O Si Si O Si Si Si O Si Si O O O Si O Si Si O O Si Si Si O O O O O Si O O O O O O O O Si O O O Si O O O O O O O O Si O O O Si Si O Si Si Si O Si O Si O O O O O Hf O O O Hf O Hf O O O O O O O Hf O O O Hf Hf O O O O Hf O O O O O O Hf Hf O Hf O Hf O O Hf O O Hf Hf O O Hf O Hf O Hf O Hf O Hf O O Hf O Hf O O Hf O O O O O O O Hf Hf Hg Hg O O Hg O O O Hg O O O O Hg Hg Hg O O Hg Hg Hg Hg Hg O", "tags": "101011000000111100101101001100010011001110100001010111001011010010110110211222221212112212212221212111111112222111222112211211122212121221211211111111111111111111111111", "positions_angstrom": [[9.933, 7.676, 10.738], [6.463, 9.793, 5.147], [8.46, 6.13, 12.198], [7.145, 3.904, 5.528], [7.153, 3.902, 11.407], [9.39, 0.793, 8.932], [5.062, 9.721, 5.985], [4.737, 3.018, 6.071], [2.286, 0.317, 6.065], [1.471, 7.931, 7.334], [6.609, 5.971, 8.42], [3.157, 4.156, 7.801], [3.576, 6.041, 11.09], [9.651, 7.296, 12.321], [1.238, 8.112, 8.895], [4.684, 4.86, 11.269], [5.326, 6.929, 8.046], [5.747, 4.28, 6.263], [4.299, 7.356, 10.503], [3.699, 2.698, 7.261], [0.446, 8.748, 10.124], [4.953, 2.294, 11.074], [3.79, 0.089, 5.429], [5.584, 3.628, 11.744], [8.681, 3.822, 6.096], [6.807, 9.943, 8.415], [10.126, 10.103, 9.737], [4.288, 9.597, 11.709], [4.597, 8.189, 5.876], [6.177, 4.528, 7.814], [0.676, 4.201, 8.44], [3.801, 1.993, 9.953], [8.748, 3.639, 7.716], [8.982, 10.395, 5.208], [0.442, 6.467, 12.834], [6.928, 6.026, 9.984], [1.889, 9.407, 6.777], [8.011, 6.479, 7.7], [9.788, 2.2, 9.638], [7.754, 0.657, 8.956], [2.171, 4.311, 9.079], [4.516, 2.015, 8.48], [5.684, 3.431, 13.387], [9.978, 0.842, 7.424], [9.97, 1.032, 5.808], [5.452, 10.163, 7.524], [8.366, 7.775, 5.385], [2.58, 3.066, 10.039], [2.732, 6.909, 7.082], [2.991, 6.221, 12.575], [0.962, 0.732, 5.201], [9.407, 8.62, 13.142], [1.63, 9.094, 11.181], [1.778, 6.263, 13.696], [9.45, 2.54, 5.449], [2.49, 1.681, 6.938], [6.254, 8.007, 12.182], [7.912, 9.303, 5.726], [5.328, 8.532, 10.971], [6.227, 9.16, 9.747], [9.066, 6.73, 6.44], [7.976, 5.247, 10.95], [4.341, 6.862, 6.736], [4.889, 5.607, 5.831], [2.789, 10.178, 11.497], [9.337, 5.275, 5.758], [9.736, 3.687, 8.986], [3.021, 0.609, 10.19], [0.046, 7.358, 6.77], [2.46, 5.62, 9.977], [9.242, 4.722, 10.106], [7.828, 9.237, 7.36], [9.837, 9.402, 22.857], [1.536, 4.493, 19.872], [0.402, 0.519, 19.04], [0.45, 0.653, 22.578], [7.169, 7.652, 23.948], [6.017, 2.402, 24.387], [4.578, 2.4, 22.868], [3.209, 9.394, 24.33], [9.645, 9.338, 20.695], [0.765, 5.903, 24.393], [8.98, 1.768, 18.212], [6.018, 5.906, 24.387], [2.069, 8.864, 17.409], [9.706, 7.625, 18.46], [7.17, 4.153, 23.953], [3.208, 5.897, 24.341], [8.721, 1.068, 13.382], [0.451, 4.151, 22.581], [9.835, 2.403, 22.86], [3.537, 7.666, 20.229], [3.172, 0.651, 22.382], [5.698, 4.15, 22.571], [3.209, 2.393, 24.346], [6.997, 5.979, 19.976], [9.836, 5.903, 22.856], [4.28, 7.425, 18.363], [0.766, 2.4, 24.397], [5.189, 0.575, 18.262], [5.541, 2.671, 16.196], [1.595, 6.049, 17.316], [7.177, 5.71, 16.839], [5.652, 0.593, 20.143], [0.493, 6.08, 19.215], [4.6, 2.313, 20.796], [0.252, 9.442, 17.779], [5.699, 7.649, 22.562], [4.58, 5.899, 22.867], [3.175, 7.638, 22.382], [8.456, 2.406, 24.325], [8.296, 7.769, 20.131], [7.098, 7.82, 18.397], [4.193, 5.871, 20.749], [1.918, 7.648, 23.967], [1.916, 4.148, 23.973], [8.425, 4.152, 22.368], [6.99, 8.475, 15.551], [5.831, 6.036, 18.216], [8.425, 0.657, 22.368], [7.166, 0.653, 23.951], [4.253, 8.896, 15.572], [0.507, 2.842, 18.926], [8.457, 9.403, 24.318], [3.494, 3.908, 20.158], [1.478, 3.062, 16.978], [8.887, 0.711, 20.133], [3.173, 4.14, 22.389], [0.767, 9.4, 24.394], [4.582, 9.399, 22.859], [9.99, 2.354, 20.707], [1.918, 0.648, 23.969], [1.688, 7.584, 19.817], [0.453, 7.653, 22.573], [8.353, 7.406, 16.74], [6.018, 9.402, 24.381], [8.457, 5.906, 24.32], [9.646, 6.206, 20.678], [8.428, 7.65, 22.366], [9.385, 3.525, 15.243], [2.451, 2.285, 19.316], [5.696, 0.652, 22.566], [0.369, 4.845, 16.154], [2.986, 7.303, 16.609], [0.138, 0.529, 12.92], [7.692, 3.258, 14.139], [10.085, 4.5, 18.114], [4.362, 9.495, 20.707], [10.204, 1.719, 15.686], [7.246, 9.84, 20.116], [4.71, 4.342, 18.656], [0.79, 0.093, 16.026], [8.005, 9.919, 14.411], [2.224, 0.452, 12.816], [1.661, 4.901, 14.571], [7.203, 1.935, 20.221], [4.561, 6.022, 16.298], [7.316, 3.99, 20.258], [5.065, 4.741, 14.89], [3.56, 2.728, 16.893], [2.184, 7.435, 14.732], [9.125, 9.37, 16.708], [5.206, 8.244, 13.897], [7.196, 2.363, 17.358], [2.118, 0.4, 20.464], [6.062, 9.712, 17.04], [2.651, 10.17, 15.241], [9.747, 6.387, 15.786]]}, "run_times": ["melt and quench of 2 cells with the learned potential PET-MAD, 64 runs (168 atoms): 2,185 to 7,542 s each on 4 vCPUs (AMD EPYC, Intel Xeon).", "r²SCAN relaxation, 117 runs (168 atoms): 182 to 1,627 s each on 16 vCPUs (AMD EPYC, Intel Xeon).", "HSE06 single point, 3 runs (168 atoms): 560 to 1,955 s each on 16 vCPUs (AMD EPYC, Intel Xeon)."]}